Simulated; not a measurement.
{"formula": "Zr3Ni2Ru", "space_group": "P4/mmm", "property": "electric field gradients and quadrupole couplings", "method": {"name": "r²SCAN", "program": "our DFT code", "known_error": "In our tests on 74 crystals, 83 quadrupole couplings of various elements lay typically 10% from the measured ones, and within 25% four times in five, though small ones can be far off."}, "notes": ["The gradients are for atoms at rest. Vzz is the tensor's principal value of largest size. A coupling is the size of eQVzz/h, for the isotope's tabulated quadrupole moment Q (Stone, IAEA, INDC(NDS)-0833, 2021). A site's number counts its element's sites in the structure's order.", "The gradient at Ni is less sure than the known error says. In our repeats of gradients over 0.3 × 10²¹ V/m² that passed our other checks, our DFT code's and VASP's sizes differed by over a quarter at 17 of 48 sites of Ni and 12 of 44 of Ir, against 4% of all others."], "caution": "Some of these results are doubtful; see the notes after them.", "structure": {"cell": {"a": 3.2, "c": 9.772}, "sites": [["Zr", "1a", 0, 0, 0], ["Zr", "2g", 0, 0, 0.3301], ["Ni", "2h", 0.5, 0.5, 0.1748], ["Ru", "1d", 0.5, 0.5, 0.5]], "relaxed_in": "r²SCAN", "starting_structure": "a calculated one from the Alexandria database"}, "values": {"sites": {"Zr1": {"Vzz_1e21_V_per_m2": -2.0, "asymmetry": 0.0, "isotope": "91Zr", "quadrupole_coupling_size_MHz": 8.53, "highest_NQR_line_MHz": 2.56}, "Zr2": {"Vzz_1e21_V_per_m2": 0.33, "asymmetry": 0.0, "isotope": "91Zr", "quadrupole_coupling_size_MHz": 1.4, "highest_NQR_line_MHz": 0.419}, "Ni": {"Vzz_1e21_V_per_m2": -0.49, "asymmetry": 0.0, "Vzz_axis": "along c", "isotope": "61Ni", "quadrupole_coupling_size_MHz": 1.9, "highest_NQR_line_MHz": 0.951}, "Ru": {"Vzz_1e21_V_per_m2": 0.41, "asymmetry": 0.0, "isotope": "101Ru", "quadrupole_coupling_size_MHz": 4.58, "highest_NQR_line_MHz": 1.37}}}, "ground_state": {"method": "r²SCAN", "program": "our DFT code", "energy_above_hull_meV_per_atom": 102, "magnetic_order": "none"}, "notes_on_the_results": {"notes": ["By Löwdin's projections, Ni's d orbitals hold 8.83 electrons, and dxy + dx²−y² − (dxz + dyz)/2 − dz² is −0.01, with z along the axis of Vzz. These counts move charge from anions to cations, so they compare only between sites with like neighbours, and to about 0.03 electron. A positive imbalance makes Vzz more positive, but uneven p orbitals, which aren't counted, often outweigh it.", "At Zr1, Zr2 and Ru, a coarser mesh of k-points may change the gradient by up to a quarter, or by 0.04 × 10²¹ V/m² where it is small."]}, "run_times": {"this_property": ["Our DFT code, r²SCAN single point with electric field gradients (6 atoms, 3,888 k-points): 20 s on 16 vCPUs (Intel Xeon).", "Our DFT code, r²SCAN single point with electric field gradients (6 atoms, 1,960 k-points): 50 s on 4 vCPUs (Intel Xeon).", "Our DFT code, r²SCAN single point (6 atoms, 864 k-points): 21 s on 4 vCPUs (Intel Xeon).", "Together these used 10 vCPU-minutes."]}}